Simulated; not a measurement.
{"title": "Selective deposition: H₂ [hydrogen] on what MoO₂Br₂ [dibromodioxomolybdenum] leaves on methylated amorphous SiO₂ (a model of SiOCH), with 2.8 Si–CH₃ and 1.4 OH per nm²", "notation": "A star marks what is bound to the surface. ·H marks a molecule or ligand that has taken up a hydrogen. ·H₂ marks one that has taken up two. Where an atom is called the face's, it may be the fragment's.", "series": [{"series": "Selective deposition: H₂ [hydrogen] on what MoO₂Br₂ [dibromodioxomolybdenum] leaves on each surface", "what_changes": "the surface"}, {"series": "Selective deposition: H₂ [hydrogen] on what each precursor leaves on methylated amorphous SiO₂ (a model of SiOCH), with 2.8 Si–CH₃ and 1.4 OH per nm²", "what_changes": "the precursor"}, {"series": "Selective deposition: each co-reactant on what MoO₂Br₂ [dibromodioxomolybdenum] leaves on methylated amorphous SiO₂ (a model of SiOCH), with 2.8 Si–CH₃ and 1.4 OH per nm²", "what_changes": "the co-reactant"}], "method": {"slab": "The slab was cut from a glass that the learned potential PET-MAD-S 1.6 quenched from the melt, and that r²SCAN+rVV10 relaxed to zero stress. Its lower part is held, and the cut bonds there are capped with H or OH. That potential chose which silanols to condense, and CH₃ then took the place of four of the six OH that were left. One OH lies in the open, and the other is sheltered, on a Si that also bears a CH₃. r²SCAN+rVV10 relaxed that, and found none of a learned potential's annealed forms lower. It carries the product of the fastest first reaction that was found, O–H* + MoO₂Br₂ → O–MoO₂Br* + HBr. For this record DFT relaxed all but the 34 held atoms of the slab's 112 (MoSi₂₉C₄H₁₉O₅₈Br), in a periodic cell of 12.05 by 12.04 Å at 91° (1.45 nm²) that is 27.5 Å high.", "dft": "Plane-wave PAW DFT, with a cutoff of 540 eV (around which the plane waves fade out), the Γ point alone, Gaussian smearing of 0.01 eV and a dipole correction. Each gas is one molecule in a box, at the same cutoff. Structures were converged on r²SCAN+rVV10's own forces, to 0.03 eV/Å unless a doubt says otherwise, by our optimiser, in which a learned potential only chooses the next point. Each energy is then a single point with a search for lower electronic states, magnetic ones included. The values in HSE06-D3(BJ), optB88-vdW, rev-vdW-DF2 and ωB97M-V are such single points on r²SCAN+rVV10's structures, and not those methods' own minima or saddles.", "search_for_poses": "The bound state is the lowest unreacted one that the searches for reactions met, so only places near the reacting sites were tried.", "search_for_reactions": "The sorts of reaction were chosen by rule, from the molecule's groups and the face's sites. Each was searched with the potential PET-MAD (PET-MAD-S 1.6, learned from r²SCAN without spin), with D3(BJ) added, from many docked starts at a few sites of each kind, by climbing from half-made bonds and by driving them. A second search with a learned potential proposed further paths. DFT followed the likeliest paths of the likeliest sorts, going by their tops and by how firmly their products are held. A product is its own path's, and a lower one may lie at another site. A saddle has a negative curvature in DFT, and was followed down on both sides. No barrier was searched for between the gas, the bound state and a path's own start. A lower path, or another reaction altogether, may exist.", "warnings": "The optimiser's points go through the program's interface for dynamics, which can warn of a trajectory's energy whenever the search jumps to an unrelated structure. A real change of electronic state at a given structure shows against its single point, and is then listed as a doubt.", "states": "All of these are r²SCAN+rVV10's, unless a key names another method. An atom's number is its place in the cell, and a bonded neighbour is any atom within about 1.3 times the sum of the covalent radii, which at a saddle can be a mere contact. Energies count from the surface before the step, with any arriving gas far away. An imaginary wavenumber is from DFT's curvature along a direction that the optimiser's model gave, so its size is a lower limit. A slab's gap and edges are those of the whole thin slab at its k-points, surface states and underside included, so they aren't the material's own. Where a molecule has no bound empty level, its LUMO is a state of its box. The dipole is the whole cell's, and is positive where its positive end is on top. Lists of vibrations hold the other atoms still, and so can give a smaller imaginary one. Positions are those of the molecule and the atoms that hold it, with the vacuum along +z."}, "known_errors": ["This method's transition states missed our check against measurements: r²SCAN+rVV10 put 18 of 19, mostly of small molecules on silicon and metals, lower against the gas than experiments do, and was off by 0.38 eV on average (76% of their mean size, or 3.7 decades in a rate at 250 °C), and rev-vdW-DF2 by 0.30 eV (59%). A second check judged r²SCAN+rVV10's mean errors by pass marks that we fixed beforehand. Its measurements are mostly of small molecules, and its desorptions mostly of weakly bound ones, near 200 K. The 55 free-energy barriers to desorption from metals were 22% off, mostly too high, which passes, but is no better than guessing one value for all (rev-vdW-DF2 was 30% off, mostly too low, and misses). Without Au and Ag r²SCAN+rVV10's error is 32%, which would miss. The 31 on bare oxides and graphite were 18% off, which passes (rev-vdW-DF2 was 29% off, and misses). The 20 prefactors of desorption were 1.5 decades off, mostly too high, which only just passes, but is no better than guessing one value for all. The 16 free-energy barriers to a first reaction on metals were 26% off, mostly too low, which misses (rev-vdW-DF2 was 26% off, mostly too low, and misses). The 14 free-energy barriers to a layer's decomposition on metals were 51% off, mostly too high, which misses, and is no better than guessing one value for all (rev-vdW-DF2 was 50% off, and misses). The worst was four times too high, in a perfect layer that left its fragments no free site, and 3 more layers gave no value. The 10 chances that a precursor reacts at a collision were 4.2 decades off, too high in 8, which misses, and is no better than guessing one value for all (rev-vdW-DF2 was 4.0 decades off, too high in 8, and misses). About half of those references are our estimates from the dose that saturates a face, whereas the calculation is for its best site. The 12 chances that H₂ or CH₄ reacts at a collision with a metal were 1.6 decades off, too high in 12, which passes (rev-vdW-DF2 was 1.0 decades off, too high in 10, and passes). The 43 full layers' densities were 27% off, which misses. On metals the outcome was right for 42 of 43 molecules that react on heating, and 18 of 27 that leave whole, which misses. Another 5 of its slowest cases hadn't ended. No rate was checked for a precursor of Mo, Ru or Hf, on a native oxide, or for any precursor on a layer.", "In r²SCAN+rVV10, 39 bound states moved by 0.02 eV on average (1% of the binding), and by 0.2 eV at most. The tops of 34 fastest reactions moved by 0.11 eV (11% of the barrier): four were lower by 0.1 to 0.5 eV, and three were higher, the worst by 0.8 and 1.2 eV. Once a slower reaction's top fell by 0.5 eV, which made it the fastest. Both searches share their potentials and their rules for sites, so they can miss the same path.", "Outside the rates, energies are electronic ones, extrapolated to no smearing, with no zero-point, thermal or entropy terms and no spin–orbit coupling. They hold for this slab and coverage, and the slab's size wasn't varied for this case.", "The face is one ideal slab, without steps, defects or impurities other than any that its description names, and it carries one such molecule in each cell.", "These are calculated steps on ideal slabs, and no forecast of whether or where a film grows, even where the methods agree. A rule that we built on such steps called 22 of 50 published cases of selective deposition rightly (44%), where always saying “no selectivity” gets 25.", "The SiOCH slab may not be in its lowest form. "], "doubts": ["This is one patch of 1.5 nm² of one glass, whose sites differ from each other and from other patches'. It has strained small rings, and hollows about 5 Å deep. Its methyls are all on top, where a real low-k film also has them inside, and often pores."], "binding": {"value": {"quantity": "adsorption energy, which is negative where it binds. With its sign turned it's the barrier to desorption, if none lies in the way of adsorption", "eV": {"r²SCAN+rVV10": -0.04, "HSE06-D3(BJ)": -0.08, "optB88-vdW": -0.09, "rev-vdW-DF2": -0.06, "ωB97M-V": -0.07}, "agreement": "The slab's 5 methods with dispersion agree on the sign, and span 0.05 eV, about a value near zero."}, "held_by": "no bond or hydrogen bond, going by distances", "shortest_distances_Å": {"its H to the face's Mo": 3.36}, "states": {"the surface alone": {"bonded_neighbours_Å": {"Mo109": "O110 1.68, O111 1.68, O106 1.86, Br112 2.40"}, "bader_charges_e": {"Mo109": 2.52}, "gap_eV": {"r²SCAN+rVV10": 4.06, "HSE06-D3(BJ)": 5.02}, "band_edges_from_the_vacuum_eV": {"r²SCAN+rVV10": {"highest_filled": -7.92, "lowest_empty": -3.86}, "HSE06-D3(BJ)": {"highest_filled": -8.58, "lowest_empty": -3.57}}, "dipole_e_Å": -0.29}, "the free molecule": {"bonded_neighbours_Å": {"H113": "H114 0.74", "H114": "H113 0.74"}, "bader_charges_e": {"H113": 0.0, "H114": 0.0}, "homo_lumo_gap_eV": {"r²SCAN+rVV10": 10.91, "HSE06-D3(BJ)": 11.49}}, "the bound molecule": {"bonded_neighbours_Å": {"Mo109": "O111 1.68, O110 1.68, O106 1.86, Br112 2.40", "H113": "H114 0.74", "H114": "H113 0.74"}, "bader_charges_e": {"Mo109": 2.53, "H113": -0.01, "H114": 0.01, "sum over the atoms from the gas": 0.0}, "gap_eV": {"r²SCAN+rVV10": 4.06, "HSE06-D3(BJ)": 5.01}, "dipole_e_Å": -0.42}}, "vibrations": {"method": "r²SCAN+rVV10, harmonic, with imaginary wavenumbers written as negative", "moving_atoms": "H2", "zero_point_energy_less_the_reactants_eV": 0.05, "wavenumbers_per_cm": [4397, 265, 204, 141, 97, 54]}, "positions_Å": "O106 11.19 0.97 15.81; Mo109 12.59 0.39 16.89; O110 12.75 -1.28 16.78; O111 12.29 0.76 18.50; Br112 14.64 1.43 16.19; H113 9.58 -1.11 17.65; H114 9.98 -1.66 17.35"}, "reactions": [{"sort": "transfer of its hydrogen to the fragment's Br", "equation": "MoO₂Br* + H₂ → MoHO₂* + HBr", "reacting_bonds": {"where_the_path's_search_began": "at the grafted Mo, with the molecule's hydrogen going straight to the Br", "bonds_to_form": ["H114–Br112", "Mo109–H113"], "bonds_to_break": ["H113–H114"], "bonds_free_to_break_or_stay": ["Mo109–Br112"]}, "outcome": "One saddle was found on the path.", "clusters": "A value “on a cluster” is the slab's in ωB97M-V, plus the named method's less ωB97M-V's on H3BrMoO3, which is cut from each structure around the reacting atoms, with H on its 1 cut bonds. A gas is its own cluster. Those runs are the DFT code's, all-electron and scalar-relativistic, with the functionals in x2c-TZVPPall with added diffuse functions, and with no counterpoise correction. CCSD(T) is on restricted Hartree–Fock orbitals, with a frozen core and frozen natural orbitals, in x2c-TZVPPall, and MP2 adds the step to x2c-QZVPPall with diffuse functions, without extrapolating. Whatever the cluster leaves out, such as most of a molecule's binding by dispersion, stays the hybrid's. As a test of the cut, the change from r²SCAN+rVV10 to ωB97M-V in the barrier differs by 0.01 eV between cluster and slab, or 1% of that value.", "values": [{"quantity": "barrier, from the bound molecule to the highest saddle", "eV": {"r²SCAN+rVV10": 1.49, "HSE06-D3(BJ)": 1.5, "optB88-vdW": 1.56, "rev-vdW-DF2": 1.5, "ωB97M-V": 1.58}, "agreement": "The slab's 5 methods with dispersion span 0.09 eV, or 6% of r²SCAN+rVV10's value."}, {"quantity": "energy of the highest saddle, from the reactants apart", "eV": {"r²SCAN+rVV10": 1.44, "CCSD(T) on a cluster": 1.53, "HSE06-D3(BJ)": 1.42, "optB88-vdW": 1.48, "rev-vdW-DF2": 1.44, "ωB97M-V": 1.51}, "agreement": "The slab's 5 methods with dispersion agree on the sign, and span 0.09 eV, or 6% of r²SCAN+rVV10's value."}, {"quantity": "reaction energy with all the products on the surface, from the reactants apart", "eV": {"r²SCAN+rVV10": 1.23, "CCSD(T) on a cluster": 1.06, "HSE06-D3(BJ)": 1.05, "optB88-vdW": 1.16, "rev-vdW-DF2": 1.15, "ωB97M-V": 0.96}, "agreement": "The slab's 5 methods with dispersion agree on the sign, and span 0.27 eV, or 22% of r²SCAN+rVV10's value."}, {"quantity": "reaction energy with the by-product in the gas, from the reactants apart", "eV": {"r²SCAN+rVV10": 1.56, "HSE06-D3(BJ)": 1.47, "optB88-vdW": 1.57, "rev-vdW-DF2": 1.47, "ωB97M-V": 1.3}, "agreement": "The slab's 5 methods with dispersion agree on the sign, and span 0.27 eV, or 17% of r²SCAN+rVV10's value."}, {"quantity": "desorption energy of the by-product, which includes the surface's relaxation afterwards, with no barrier searched for", "eV": {"r²SCAN+rVV10": 0.32, "HSE06-D3(BJ)": 0.42, "optB88-vdW": 0.42, "rev-vdW-DF2": 0.32, "ωB97M-V": 0.33}, "agreement": "The slab's 5 methods with dispersion agree on the sign, and span 0.10 eV, or 31% of r²SCAN+rVV10's value."}], "notes": ["CCSD(T) on a cluster gave no energy for the surface after the step. Its T₁ diagnostic of 0.028 is too large for one reference to be trusted."], "states": [{"state": "the path's start", "is": "a minimum", "energy_eV": 0.0, "lengths_Å": {"H114–Br112": 3.82, "Mo109–H113": 3.56, "H113–H114": 0.74, "Mo109–Br112": 2.41}}, {"state": "the saddle", "is": "a saddle", "energy_eV": 1.44, "lengths_Å": {"H114–Br112": 1.55, "Mo109–H113": 1.78, "H113–H114": 1.2, "Mo109–Br112": 3.06}, "angles_deg": {"H113–H114–Br112": 160, "Mo109–Br112–H114": 44, "H114–H113–Mo109": 94, "Br112–Mo109–H113": 62}, "imaginary_wavenumber_per_cm": 120, "bonded_neighbours_Å": {"Mo109": "O110 1.68, O111 1.68, O106 1.88, H113 1.78, Br112 3.06", "Br112": "H114 1.55, Mo109 3.06", "H113": "Mo109 1.78", "H114": "Br112 1.55"}, "bader_charges_e": {"Mo109": 2.51, "Br112": -0.29, "H113": -0.33, "H114": 0.21}, "gap_eV": {"r²SCAN+rVV10": 4.06, "HSE06-D3(BJ)": 5.0}, "dipole_e_Å": -0.4}, {"state": "the path's end", "is": "a minimum", "energy_eV": 1.23, "lengths_Å": {"H114–Br112": 1.43, "Mo109–H113": 1.72, "H113–H114": 4.27, "Mo109–Br112": 4.87}, "bonded_neighbours_Å": {"Mo109": "O110 1.68, O111 1.68, O106 1.87, H113 1.72", "Br112": "H114 1.43", "H113": "Mo109 1.72", "H114": "Br112 1.43"}, "bader_charges_e": {"Mo109": 2.47, "Br112": -0.18, "H113": -0.33, "H114": 0.18}, "gap_eV": {"r²SCAN+rVV10": 3.77, "HSE06-D3(BJ)": 4.73}, "dipole_e_Å": -0.63}, {"state": "the surface after the step", "is": "a minimum", "lengths_Å": {"Mo109–H113": 1.72}, "bonded_neighbours_Å": {"Mo109": "O110 1.68, O111 1.68, O106 1.87, H113 1.72", "H113": "Mo109 1.72"}, "bader_charges_e": {"Mo109": 2.48, "H113": -0.34}, "gap_eV": {"r²SCAN+rVV10": 4.06, "HSE06-D3(BJ)": 5.26}, "band_edges_from_the_vacuum_eV": {"r²SCAN+rVV10": {"highest_filled": -8.19, "lowest_empty": -4.12}, "HSE06-D3(BJ)": {"highest_filled": -9.02, "lowest_empty": -3.76}}, "dipole_e_Å": -0.52}, {"state": "the leaving gas", "is": "a molecule of HBr", "lengths_Å": {"H114–Br112": 1.42}, "bonded_neighbours_Å": {"Br112": "H114 1.42", "H114": "Br112 1.42"}, "bader_charges_e": {"Br112": -0.13, "H114": 0.13}, "homo_lumo_gap_eV": {"r²SCAN+rVV10": 6.8, "HSE06-D3(BJ)": 7.32}}], "vibrations_at_its_top": {"method": "r²SCAN+rVV10, harmonic, with imaginary wavenumbers written as negative", "moving_atoms": "H2BrMoO", "zero_point_energy_less_the_reactants_eV": 0.07, "wavenumbers_per_cm": [1789, 1312, 1065, 1002, 796, 646, 457, 395, 287, 245, 184, 65, 36, 24, -115]}, "positions_Å": {"the saddle": "O106 11.23 0.85 15.79; Mo109 11.71 1.64 17.43; O110 12.01 0.45 18.57; O111 10.37 2.51 17.96; Br112 14.36 1.74 15.90; H113 12.91 2.88 17.88; H114 13.72 2.53 17.08", "the surface after the step": "O106 11.23 0.87 15.80; Mo109 11.41 1.48 17.55; O110 11.40 0.23 18.68; O111 10.27 2.62 18.01; H113 12.93 2.25 17.78"}}, {"sort": "transfer of its hydrogen to the fragment's O", "equation": "MoO₂Br* + H₂ → MoHOBr(OH)*", "reacting_bonds": {"where_the_path's_search_began": "at the grafted Mo, with the molecule's hydrogen going straight to the O", "bonds_to_form": ["H114–O110", "Mo109–H113"], "bonds_to_break": ["H113–H114"]}, "outcome": "One saddle was found on the path.", "values": [{"quantity": "barrier, from the bound molecule to the highest saddle", "eV": {"r²SCAN+rVV10": 1.6, "HSE06-D3(BJ)": 1.62, "optB88-vdW": 1.73, "rev-vdW-DF2": 1.63, "ωB97M-V": 1.75}, "agreement": "The slab's 5 methods with dispersion span 0.15 eV, or 9% of r²SCAN+rVV10's value."}, {"quantity": "energy of the highest saddle, from the reactants apart", "eV": {"r²SCAN+rVV10": 1.56, "HSE06-D3(BJ)": 1.55, "optB88-vdW": 1.64, "rev-vdW-DF2": 1.57, "ωB97M-V": 1.68}, "agreement": "The slab's 5 methods with dispersion agree on the sign, and span 0.13 eV, or 8% of r²SCAN+rVV10's value."}, {"quantity": "reaction energy with all the products on the surface, from the reactants apart", "eV": {"r²SCAN+rVV10": 0.51, "HSE06-D3(BJ)": 0.41, "optB88-vdW": 0.63, "rev-vdW-DF2": 0.61, "ωB97M-V": 0.39}, "agreement": "The slab's 5 methods with dispersion agree on the sign, and span 0.24 eV, or 47% of r²SCAN+rVV10's value."}], "states": [{"state": "the saddle", "is": "a saddle", "energy_eV": 1.56, "lengths_Å": {"H114–O110": 1.21, "Mo109–H113": 1.86, "H113–H114": 1.11}, "angles_deg": {"H113–H114–O110": 139, "H114–H113–Mo109": 74}, "imaginary_wavenumber_per_cm": 1517, "bonded_neighbours_Å": {"Mo109": "O111 1.67, O110 1.80, O106 1.86, H113 1.86, H114 1.88, Br112 2.46", "O110": "H114 1.21, Mo109 1.80", "H113": "Mo109 1.86", "H114": "O110 1.21, Mo109 1.88"}, "bader_charges_e": {"Mo109": 2.51, "O110": -0.92, "H113": -0.32, "H114": 0.42, "sum over the atoms from the gas": 0.1}, "gap_eV": {"r²SCAN+rVV10": 2.72, "HSE06-D3(BJ)": 3.62}, "dipole_e_Å": -0.17}, {"state": "the path's end", "is": "a minimum", "energy_eV": 0.51, "lengths_Å": {"H114–O110": 0.96, "Mo109–H113": 1.69, "H113–H114": 2.31}, "bonded_neighbours_Å": {"Mo109": "O111 1.67, O110 1.88, O106 1.88, H113 1.69, Br112 2.45", "O110": "H114 0.96, Mo109 1.88", "H113": "Mo109 1.69", "H114": "O110 0.96"}, "bader_charges_e": {"Mo109": 2.43, "O110": -1.07, "H113": -0.27, "H114": 0.61, "sum over the atoms from the gas": 0.34}, "gap_eV": {"r²SCAN+rVV10": 2.63, "HSE06-D3(BJ)": 3.55}, "dipole_e_Å": 0.03}]}], "other_sorts_that_were_searched": [{"sort": "addition of its H–H to the fragment's oxygen", "equation": "MoO₂Br* + H₂ → (MoO₂Br·H₂)*, with its H–H bond parted", "outcome": "The potential ranked it behind those above, so DFT didn't follow it."}], "rates": {"about": "Rates are by transition-state theory, from each named method's energies on r²SCAN+rVV10's structures, with a value for each temperature. The spread is the range of the methods' logarithms. rev-vdW-DF2 and optB88-vdW are close kin, so their agreement shows little. Gases are ideal, with their translation, rigid rotation, symmetry number and spin. Calculated vibrations are r²SCAN+rVV10's harmonic ones, of the whole molecule and of the surface's light atoms that it engages. A small imaginary one counts as real, and any under 50 cm⁻¹ is raised to that. Estimated vibrations come from a rule of ours, which turns a gas's rigid motions into soft vibrations and is fitted to calculated ones, so their prefactors are only typical ones. On 919 calculated states, most of them outside that fit, it misses the free energy's thermal part by 12% on average (about 13-fold in a rate at 280 °C), and by far more with bulky ligands, so it's shifted to match a like calculated state where there is one. Where H₂ meets a precursor's fragment, the estimate for a top or an added product is instead the median of the like calculated ones, which misses those by 7% on average. Every site is taken to cover 0.2 nm², to match the calculated one, to ignore its neighbours and to trap each molecule that strikes it while it's empty. Desorption follows from that by detailed balance. “At once” marks a constant over kT/h, about 10¹³ s⁻¹, where this theory fails and no spread is given. A reaction's rate is how fast an unreacted site is converted for good, if that were its only reaction. A product can fall back until its by-product leaves, or until a further step uses it up, which is assumed to take a second. Only the time that a site spends unreacted is counted, so a rate can exceed that step's. The rate includes the wait for a molecule, so it can't exceed the collisions, and methods that all reach that limit may still differ on the barrier. Tunnelling, other conformers and a weakly bound molecule's free gliding are left out, so the spread isn't the whole error. These are single steps on an ideal face, and not rates of growth.", "celsius": [150, 250, 350, 450], "gas_pressure_Pa": 10, "log10_collisions_with_a_site_per_second": [5.3, 5.2, 5.2, 5.1], "the_whole_molecule": {"vibrations": "calculated", "entropy_of_adsorption_J_per_mol_K_at_250_C_and_1_bar": -63, "desorption": {"log10_prefactor_per_second_at_250_C": 12.3, "log10_rate_constant_per_second": {"r²SCAN+rVV10": [12.8, 12.7, 12.6, 12.6], "rev-vdW-DF2": [12.7, 12.6, 12.5, 12.5], "optB88-vdW": [12.3, 12.3, 12.3, 12.3], "HSE06-D3(BJ)": [12.4, 12.4, 12.4, 12.3], "ωB97M-V": [12.5, 12.5, 12.4, 12.4], "spread": [0.5, 0.4, 0.3, 0.3]}}, "log10_share_of_sites_taken_if_it_did_not_react": {"r²SCAN+rVV10": [-7.6, -7.5, -7.5, -7.4], "rev-vdW-DF2": [-7.4, -7.4, -7.4, -7.3], "optB88-vdW": [-7.1, -7.1, -7.1, -7.1], "HSE06-D3(BJ)": [-7.2, -7.2, -7.2, -7.2], "ωB97M-V": [-7.3, -7.3, -7.3, -7.2], "spread": [0.5, 0.4, 0.4, 0.3]}}, "reactions": [{"equation": "MoO₂Br* + H₂ → MoHO₂* + HBr", "vibrations": "calculated", "over_its_transition_state_from_the_bound_molecule": {"log10_prefactor_per_second_at_250_C": 9.8, "arrhenius_activation_energy_eV_at_250_C": {"r²SCAN+rVV10": 1.42, "rev-vdW-DF2": 1.43, "optB88-vdW": 1.5, "HSE06-D3(BJ)": 1.43, "ωB97M-V": 1.51}, "log10_rate_constant_per_second": {"r²SCAN+rVV10": [-7.2, -3.9, -1.7, -0.1], "rev-vdW-DF2": [-7.2, -4.0, -1.8, -0.2], "optB88-vdW": [-8.0, -4.6, -2.3, -0.7], "HSE06-D3(BJ)": [-7.3, -4.0, -1.8, -0.2], "ωB97M-V": [-8.2, -4.8, -2.4, -0.8], "spread": [1.0, 0.9, 0.7, 0.7]}}, "log10_reverse_rate_constant_per_second": {"r²SCAN+rVV10": [9.8, 10.2, 10.5, 10.7], "rev-vdW-DF2": [8.9, 9.5, 9.8, 10.1], "optB88-vdW": [8.5, 9.2, 9.6, 9.9], "HSE06-D3(BJ)": [8.0, 8.7, 9.2, 9.6], "ωB97M-V": [5.9, 7.0, 7.8, 8.3], "spread": [3.9, 3.2, 2.7, 2.4]}, "desorption_of_its_by_product": {"log10_prefactor_per_second_at_250_C": 14.5, "arrhenius_activation_energy_eV_at_250_C": {"r²SCAN+rVV10": 0.24, "rev-vdW-DF2": 0.23, "optB88-vdW": 0.33, "HSE06-D3(BJ)": 0.33, "ωB97M-V": 0.25}, "log10_rate_constant_per_second": {"r²SCAN+rVV10": [11.6, 12.2, 12.6, 12.8], "rev-vdW-DF2": [11.7, 12.3, 12.6, 12.8], "optB88-vdW": [10.5, 11.3, 11.8, 12.1], "HSE06-D3(BJ)": [10.5, 11.3, 11.8, 12.1], "ωB97M-V": [11.5, 12.1, 12.5, 12.7], "spread": [1.2, 1.0, 0.8, 0.7]}}, "log10_chance_that_a_colliding_molecule_reacts_before_it_leaves": {"r²SCAN+rVV10": [-20.0, -16.6, -14.4, -12.7], "rev-vdW-DF2": [-19.9, -16.6, -14.3, -12.7], "optB88-vdW": [-20.4, -17.0, -14.6, -12.9], "HSE06-D3(BJ)": [-19.7, -16.4, -14.2, -12.5], "ωB97M-V": [-20.7, -17.3, -14.9, -13.1], "spread": [1.0, 0.9, 0.7, 0.6]}, "log10_rate_per_site_per_second_if_it_were_the_only_reaction": {"r²SCAN+rVV10": [-14.7, -11.4, -9.2, -7.6], "rev-vdW-DF2": [-14.7, -11.4, -9.1, -7.5], "optB88-vdW": [-15.1, -11.7, -9.5, -7.8], "HSE06-D3(BJ)": [-14.5, -11.2, -9.0, -7.4], "ωB97M-V": [-15.5, -12.0, -9.7, -8.0], "spread": [1.0, 0.8, 0.7, 0.6]}}, {"equation": "MoO₂Br* + H₂ → MoHOBr(OH)*", "note": "By r²SCAN+rVV10 at 150 °C its product mostly falls back, so its rate rests on the assumed further step, and would be higher if that is quicker.", "vibrations": "calculated and estimated", "over_its_transition_state_from_the_bound_molecule": {"log10_prefactor_per_second_at_250_C": 9.8, "log10_rate_constant_per_second": {"r²SCAN+rVV10": [-9.0, -5.4, -2.9, -1.2], "rev-vdW-DF2": [-9.3, -5.6, -3.2, -1.4], "optB88-vdW": [-10.5, -6.6, -4.0, -2.1], "HSE06-D3(BJ)": [-9.2, -5.6, -3.1, -1.3], "ωB97M-V": [-10.7, -6.8, -4.1, -2.2], "spread": [1.7, 1.4, 1.2, 1.0]}}, "log10_rate_per_site_per_second_if_it_were_the_only_reaction": {"r²SCAN+rVV10": [-18.4, -16.9, -15.9, -15.2], "rev-vdW-DF2": [-19.5, -17.8, -16.6, -15.8], "optB88-vdW": [-19.8, -18.1, -16.9, -16.0], "HSE06-D3(BJ)": [-17.3, -15.9, -15.1, -14.5], "ωB97M-V": [-18.0, -15.8, -14.9, -14.3], "spread": [2.5, 2.3, 2.0, 1.7]}}]}, "notes_on_the_results": {"doubts": ["The fragment is taken as given. By r²SCAN+rVV10 at 250 °C and 10 Pa it forms at 10^-2.4 s⁻¹ for each site."]}, "run_times": ["r²SCAN+rVV10 relaxation, with the learned potential PET-MAD choosing the steps, 10 runs (112 to 114 atoms): 38 to 152 s each on 16 vCPUs (AMD EPYC, Intel Xeon).", "r²SCAN+rVV10 single point, with a search for lower electronic states, 16 runs (112 to 114 atoms): 63 to 206 s each on 16 vCPUs (AMD EPYC, Intel Xeon).", "r²SCAN+rVV10 relaxation of a molecule in the DFT code, with the learned potential PET-MAD choosing the steps, 2 runs (2 atoms): 13 to 22 s each on 8 vCPUs (AMD EPYC, Intel Xeon).", "r²SCAN+rVV10 single point of a molecule in the DFT code, with a search for lower electronic states, 2 runs (2 atoms): 18 to 136 s each on 8 vCPUs (AMD EPYC, Intel Xeon).", "search for the step's paths with the learned potential PET-MAD and D3(BJ), 3 runs (114 atoms): 1,409 to 2,974 s each on 16 vCPUs (AMD EPYC).", "first guesses at the step's saddles with the learned potential PET-MAD and D3(BJ), 3 runs (114 atoms): 331 to 642 s each on 16 vCPUs (AMD EPYC).", "searches for saddles and their ends with a learned potential, and not DFT, 9 runs (114 atoms): 7 to 94 s each on one shared H100.", "turning groups about their bonds, with no energies, 3 runs: 2 to 3 s each on 4 vCPUs (Intel Xeon).", "checks of the proposed structures with the learned potential PET-MAD and D3(BJ), 3 runs (114 atoms): 111 to 266 s each on 8 vCPUs (AMD EPYC, Intel Xeon).", "r²SCAN+rVV10 search for saddles and their ends in the DFT code, with the learned potential PET-MAD choosing the steps, 2 runs (114 atoms): 938 to 2,701 s each on 32 vCPUs (AMD EPYC, Intel Xeon).", "anneals by molecular dynamics, and relaxations with a learned potential, and not DFT, 2 runs (112 to 114 atoms): 34 to 36 s each on one shared H100.", "rev-vdW-DF2 single point of a molecule in the DFT code, with a search for lower electronic states, 2 runs (2 atoms): 10 to 31 s each on 8 vCPUs (AMD EPYC, Intel Xeon).", "optB88-vdW single point of a molecule in the DFT code, with a search for lower electronic states, 2 runs (2 atoms): 10 to 72 s each on 8 vCPUs (AMD EPYC, Intel Xeon).", "HSE06-D3(BJ) single point of a molecule in the DFT code, with a search for lower electronic states, 2 runs (2 atoms): 9 to 31 s each on 8 vCPUs (AMD EPYC, Intel Xeon).", "ωB97M-V single point of a molecule in the DFT code, with a search for lower electronic states, 2 runs (2 atoms): 25 to 121 s each on 8 vCPUs (AMD EPYC, Intel Xeon).", "rev-vdW-DF2 single point, with a search for lower electronic states (112 atoms): 92 s on 16 vCPUs (Intel Xeon).", "optB88-vdW single point, with a search for lower electronic states (112 atoms): 56 s on 16 vCPUs (AMD EPYC).", "HSE06-D3(BJ) single point, with a search for lower electronic states (112 atoms): 251 s on 16 vCPUs (Intel Xeon).", "ωB97M-V single point, with a search for lower electronic states (112 atoms): 1,550 s on 16 vCPUs (Intel Xeon).", "rev-vdW-DF2 single points on 4 structures in the DFT code, with a search for lower electronic states (114 atoms): 234 s on 16 vCPUs (AMD EPYC).", "optB88-vdW single points on 4 structures in the DFT code, with a search for lower electronic states (114 atoms): 244 s on 16 vCPUs (AMD EPYC).", "HSE06-D3(BJ) single points on 4 structures in the DFT code, with a search for lower electronic states (114 atoms): 940 s on 16 vCPUs (AMD EPYC).", "ωB97M-V single points on 4 structures in the DFT code, with a search for lower electronic states (114 atoms): 5,252 s on 16 vCPUs (Intel Xeon).", "rev-vdW-DF2 single points on 3 structures in the DFT code, with a search for lower electronic states (114 atoms): 377 s on 16 vCPUs (Intel Xeon).", "optB88-vdW single points on 3 structures in the DFT code, with a search for lower electronic states (114 atoms): 110 s on 16 vCPUs (AMD EPYC).", "HSE06-D3(BJ) single points on 3 structures in the DFT code, with a search for lower electronic states (114 atoms): 468 s on 16 vCPUs (AMD EPYC).", "ωB97M-V single points on 3 structures in the DFT code, with a search for lower electronic states (114 atoms): 3,581 s on 16 vCPUs (Intel Xeon).", "r²SCAN+rVV10 force constants by finite differences in the DFT code, 7 runs (112 to 114 atoms): 78 to 799 s each on 16 vCPUs (AMD EPYC, Intel Xeon).", "r²SCAN+rVV10 force constants by finite differences in the DFT code, 2 runs (2 atoms): 25 to 51 s each on 8 vCPUs (AMD EPYC, Intel Xeon).", "single points of a molecule or a capped cluster in HSE06-D3(BJ), ωB97M-V, r²SCAN+rVV10, in a triple-zeta basis, in the DFT code, 7 runs (2 to 8 atoms): 5 to 15 s each on 8 vCPUs (AMD EPYC, Intel Xeon).", "CCSD(T) of a molecule or a capped cluster in a triple-zeta basis, with MP2 in a quadruple-zeta one, in the DFT code, 4 runs (6 to 8 atoms): 21 to 52 s each on 16 vCPUs (AMD EPYC, Intel Xeon).", "CCSD(T) of a molecule or a capped cluster in a triple-zeta basis, with MP2 in a quadruple-zeta one, in the DFT code, 3 runs (2 to 6 atoms): 5 to 34 s each on 8 vCPUs (AMD EPYC, Intel Xeon)."]}